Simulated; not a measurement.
{"formula": "Ca3Zn3Ga2", "space_group": "Cmcm", "property": "optical response and colour of a metal", "method": {"name": "r²SCAN", "program": "dft", "known_error": "In our tests on 21 metals, its reflectance near 633 nm missed the measured one by 4 percentage points in the median, but by 19 to 28 in copper, TiN and AuAl₂, and in an earlier test by 38 in VN."}, "notes": ["The spectrum is that of independent particles, without local fields or spin–orbit coupling. The free electrons' damping isn't calculated, but taken as 0.1 eV. The transitions between bands are smeared by 0.1 eV, and their lifetimes, which would smooth peaks and dips, are left out.", "A reflectance is a flat surface's at normal incidence, and the colour is that of its mirror reflection in daylight. They and ε are means over polarisations. The film is free-standing and has that mean ε, and the sunlight is AM1.5G. The sphere is far smaller than the wavelength, and a value for a range is a mean over photon energy. The dip is the lowest clear local minimum from 390 to 750 nm, and its place is only rough.", "The lowest plasmon is taken as the first energy at which ε₁ rises through zero with an ε₂ under 2, or under 5 if that zero is sharp. The strongest peak of energy loss can lie far higher. Over 8 eV ε₁ often grazes zero, so the plasmon can be many eV wide, and another zero could have counted. Its energy hasn't been tested against measurement."], "structure": {"cell": {"a": 4.461, "b": 10.629, "c": 14.92}, "sites": [["Ca", "4c", 0, 0.1117, 0.25], ["Ca", "8f", 0, 0.4022, 0.1033], ["Zn", "4c", 0, 0.8143, 0.25], ["Zn", "8f", 0, 0.1133, 0.0382], ["Ga", "8f", 0, 0.3028, 0.6008]], "relaxed_in": "r²SCAN", "starting_structure": "a calculated one from the Alexandria database"}, "values": {"unscreened_plasma_energy_of_free_electrons_eV": 3.55, "least_unscreened_plasma_energy_over_polarisations_eV": 2.51, "polarisation_of_plasmon_and_onset": "along a", "lowest_plasmon_eV": 12.4, "interband_onset_eV": null, "reflectance_percent": {"450 nm": 55, "550 nm": 61, "633 nm": 63, "650 nm": 63}, "permittivity_at_633_nm": {"ε1": -8.2, "ε2": 18}, "dip_in_reflectance": {"wavelength_nm": 410, "reflectance_percent": 48}, "interband_ε2": {"0.5 eV": 62, "0.75 eV": 42, "1 eV": 31, "1.25 eV": 26, "1.5 eV": 24, "2 eV": 17, "3 eV": 8.4, "5 eV": 4.6}, "plasmonic_quality_−ε1/ε2_at_633_nm": 0.46, "colour_CIELAB": {"L*": 82, "a*": -1, "b*": 6, "C*": 6}, "sunlight_absorbed_by_an_opaque_piece_percent": 38, "daylight_through_a_10_nm_film_percent": 28, "width_of_hyperbolic_range_eV": 0.0, "absorption_of_a_small_sphere_in_water_um2_per_um3": {"400 to 700 nm": 22, "700 to 1350 nm": 5.3}, "mean_interband_ε2_from_800_to_2500_nm": 34}, "ground_state": {"method": "r²SCAN", "program": "dft", "energy_above_hull_meV_per_atom": 25, "magnetic_order": "none"}, "notes_on_the_results": {"notes": ["The free electrons' plasma energy is 3.55 eV (4.3 along a, 2.5 along b and 3.7 along c). The plasmon is given for light polarised along a, where the crystal conducts best. That polarisation's ε₁ first rises through zero at 1.48 eV, but with an ε₂ of 15 that is too damped to count as a plasmon. The lowest zero that is sharp, or has little loss, is the plasmon at 12.40 eV.", "For light polarised along a, the ε₂ of the transitions between bands is already over 1 at 0.3 eV, the lowest energy that is looked at, so no onset is given. A clear window, in which it stays under 1 just above the plasmon, is looked for only where the plasmon lies under 5 eV.", "At 633 nm, depending on the polarisation, it reflects 60% along a, 59% along b and 69% along c, a contrast of 10 points.", "The absorption of a small sphere of it in water has no strong, clear peak between 0.5 and 5 eV, but rises to 114 μm² per μm³ by 5 eV. The sphere's plasmon needs ε₁ near −3.5 and a small ε₂.", "From 0.65 eV to 1.64 eV, ε₁ is negative for one polarisation and positive for another. But to count as hyperbolic it has to be larger in size than ε₂ in both, and no such range is 0.05 eV wide. Within that stretch it comes nearest at 1.16 eV, where ε is −14 + 17i along a, 12 + 30i along b and −21 + 35i along c."]}, "run_times": {"this_property": ["r²SCAN single point with independent-particle optics (16 atoms, 160 k-points, 40-point k-mesh for the optics, 225 bands, k·p interpolation between the k-points): 2.5 min on 4 vCPUs (AMD EPYC)."]}}